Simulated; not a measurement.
{"formula": "AgBiTe2", "space_group": "Pnma", "property": "effective masses", "method": {"name": "r²SCAN+rVV10 without spin–orbit coupling or phonons, as the bare bands' conductivity masses, averaged over each edge's carriers at 300 K", "program": "The DFT code and BoltzTraP2 26.3.1", "known_error": "In our tests on two lead chalcogenides, of whose gaps spin–orbit coupling takes much, masses without it were about four times the measured ones or more."}, "notes": ["A carrier's mass is the harmonic mean over directions.", "The distance to the next band is the least at one k-point, among the states within 0.1 eV of the edge.", "Coordinates of k are in the reciprocal axes of the conventional cell.", "The remaining notes are on the crystal's structure and ground state.", "The ground state's band edges weren't searched for again with spin–orbit coupling, so its gap with that may be too wide. The ground state's two gaps alone don't show whether spin–orbit coupling has inverted the bands.", "r²SCAN+rVV10 puts Cu's and Ag's filled d levels too high, so such a compound's gap is typically 0.6 to 1.1 eV too narrow, and can close.", "With spin–orbit coupling a gap in r²SCAN+rVV10 is usually too narrow, unless the bands are inverted, so it needn't be nearer the real one than the gap without."], "caution": "Some of these results are doubtful; see the notes after them.", "structure": {"cell": {"a": 7.463, "b": 4.492, "c": 15.37}, "sites": [["Ag", "4c", 0.253, 0.25, 0.2072], ["Bi", "4c", 0.25, 0.25, 0.9827], ["Te", "4c", 0.0943, 0.25, 0.6149], ["Te", "4c", 0.4098, 0.25, 0.3678]], "relaxed_in": "r²SCAN+rVV10", "starting_structure": "a calculated one from the Alexandria database"}, "values": {"electron_mass_mₑ": 0.14, "electron_masses_by_direction_mₑ": {"along b": 0.088, "along a": 0.12, "along c": 0.73}, "electron_density_of_states_mass_mₑ": 0.19, "effective_density_of_conduction_states_at_300_K_per_cm3": 2.1e+18, "conduction_bottom_at": "Γ", "distance_to_the_next_conduction_band_eV": 0.11, "hole_mass_mₑ": 0.85, "hole_masses_by_direction_mₑ": {"along a": 0.52, "along b": 1.0, "along c": 1.6}, "hole_density_of_states_mass_mₑ": 2.2, "effective_density_of_valence_states_at_300_K_per_cm3": 8e+19, "valence_top_at": "near k = (0.24, 0, 0.16)", "distance_to_the_next_valence_band_eV": 0.0}, "ground_state": {"method": "r²SCAN+rVV10", "program": "dft", "energy_above_hull_meV_per_atom": 62, "magnetic_order": "none"}, "notes_on_the_results": {"notes": ["Spin–orbit coupling, which is left out, takes much of HSE06's gap, so the real masses may be far from these, and even several times lighter.", "Spin–orbit coupling may invert these bands, which would make these masses false.", "The remaining notes are on the crystal's structure and ground state.", "The crystal's relaxation moved far from the starting structure.", "Another structure of this formula, one from the Materials Project in space group R-3m, lies 49 meV per atom below the crystal."]}, "run_times": {"this_property": ["r²SCAN+rVV10 single point with band energies, 6 runs (16 atoms, 48 k-points): from 16 s (bands at 30 k-points) to 99 s (bands at 154 k-points) on 16 vCPUs, summing to 5.0 min.", "r²SCAN+rVV10 single point with band energies (16 atoms, 48 k-points, bands at 1 k-point): 25 s on 4 vCPUs (Intel Xeon).", "BoltzTraP2, band interpolation and Boltzmann transport (16 atoms, 8 bands, 650 irreducible k-points): 10 s on 4 vCPUs (AMD EPYC).", "Together these used 82 vCPU-minutes."]}}